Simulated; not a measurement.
{"property": "core-level binding energies and their shifts (XPS)", "surface": "bare Ti(0001)", "species": "Hacac (acetylacetone (enol)), after a reaction on the surface. It is split into C5H7O (bonded to the surface's Ti), O (bonded to the surface's Ti) and H (bonded to the surface's Ti). Within the adsorbate 1 C–O and 1 O–H bonds opened.", "structure_from": "r²SCAN+rVV10 in our DFT code relaxed it, after a search with a learned potential. That search was for the whole adsorbate and met this product on the way, so other products may lie lower, and the barrier to it wasn't calculated. In that functional it lies at -7.86 eV from the clean slab and the free adsorbate.", "series": ["Core levels of the products of the adsorption of Hacac on the close-packed faces of bare metals, changing the metal"], "slab": "The slab was cut from the bulk crystal, with 4 atomic layers. The lowest 2 are held at the bulk's places. Here its cell has 64 Ti, 5 C, 2 O and 8 H in all, on 1.19 nm², which makes 0.84 of the added species per nm². This slab's lowest state is magnetic in r²SCAN+rVV10, and more weakly so in RPBE, which wasn't checked against a measurement.", "definition": "A binding energy is the energy that takes one electron out of that atom's core shell, with the other electrons relaxed and the nuclei held, as in the main line of an X-ray photoelectron spectrum (XPS). It counts from the Fermi level. For a shift from a gas, the clean face's work function is added. A shift is this line less the other, so that a positive one is a higher binding energy. Its initial-state part is the change in the depth of the shell's Kohn–Sham level without a hole, and its final-state part is the rest, which is negative where the hole is better screened. Satellites, multiplets and vibrations are left out.", "method": "Plane-wave PAW DFT in VASP 6.6.1, in r²SCAN, RPBE and PBEsol, all on that one structure, with a cutoff of 450 eV, real-space projectors, Gaussian smearing of 0.15 eV, a Γ-centred 3×3 mesh, and the Coulomb kernel cut off across the vacuum. The PAW files are Ti_sv, C, O and H. Each energy is the difference of two self-consistent total energies, with and without the hole (ΔSCF). The hole is spherical and has no spin, and the rest of the core is frozen. The runs have no spin. The electron goes to the Fermi level. Our own classical correction, for a charge and its mirror image with the calculated dipole, takes out the repulsion of the hole's periodic images. Charges are Bader's, from critic2, and count the hole's own. They're only a rough guide to a shift, since a hole makes its atom's basin swell, and the border between two atoms of one element moves easily. So a species' gain of Bader electrons overstates what the hole draws from the slab, most of all where its atom is bonded to the surface. A bond here is a distance within about 0.4 Å of the sum of two covalent radii.", "scale": "The calculation gives only differences, so each functional is made to match one measured line of each element, which no shift depends on: O 1s at 539.9 eV in H2O gas (as given by Ozaki et al., 2016); C 1s at 290.84 eV in CH4 gas (as given by Wang and Chong, 2025); Ti 2p3/2 at 453.8 eV from the Fermi level in titanium (as given by the X-Ray Data Booklet).", "known_errors": "Our lab check was on faces of metals, clean and with atoms or small molecules. r²SCAN missed 19 measured shifts of the substrate's own top atoms by 0.07 eV on average, or 20% of their mean size (RPBE by 0.06 eV and PBEsol by 0.06 eV), and by 0.1 at most, and had the right sign in 15 of the 15 of 0.2 eV or more. It missed 34 binding energies by 0.20 eV on average, or 0.05% (RPBE by 0.26 eV and PBEsol by 0.27 eV), and by 0.7 at most. In a change of those from one species or surface to another it missed by 0.29 eV, or 23% of the changes' mean size. That met our own marks. It had no case like this one, with such a species on this sort of substrate, so these values' errors may be larger. On the molecules by which we chose the PAW files, r²SCAN's shifts differed on average from those of all-electron PySCF, whose whole core relaxes, by 0.03 eV for O (2%; 8 molecules; 0.05 eV in the final-state part alone), 0.05 eV for C (1%; 10 molecules; 0.03 eV in the final-state part alone) and 0.09 eV for Ti (3%; 3 molecules; 0.10 eV in the final-state part alone). In tests on Al, Cu or Ru, a line moved by 0.02 eV on average and 0.07 at most with the holes twice as far apart, at the same coverage (6 holes, in PBEsol); by 0.01 eV on average and 0.02 at most with a finer k-mesh (6 holes, in PBEsol); by 0.04 eV on average and 0.14 at most with a cutoff of 600 eV and exact projectors (6 holes, in r²SCAN). At the top of a tall species the holes' distance moved one by 0.11 eV. No thicker slab of a metal was tested. No shift of a surface species from a free molecule was checked against measurements, and such a one also has the error of the face's vacuum level. The lines are for this coverage, and include the field of the species in the other cells. In three PBEsol tests outside metals, a quarter of the coverage moved a line by 0.14 to 0.37 eV, or 14 to 27% of the species' change to the vacuum level. A line also depends on its structure: bonds 0.02 Å shorter moved one molecule's Hf 4f by 0.22 eV.", "not_calculated": "The lines of 3 further sorts of atom in or beside the species.", "substrate": {"about": "Its own lines are of a hole in a supercell of 96 atoms of the bulk crystal, at the slab's calculated lattice. The scales' crystals have lattices of their own, so even a pure metal's line can differ a little from the one that sets its scale.", "binding_energy_eV": {"Ti 2p3/2": {"r²SCAN": 453.73, "RPBE": 453.73, "PBEsol": 453.73}}, "clean_face's_work_function_eV": {"r²SCAN": 4.56, "RPBE": 4.31, "PBEsol": 4.49}, "work_function_with_the_species_in_r²SCAN_eV": 3.71}, "lines": [{"line": "O 1s", "atom": "O1", "which_is": "O, bonded to 3 Ti of the surface", "atoms_like_it_with_itself": 1, "bond_lengths_ang": {"surface Ti": [1.85, 1.91, 2.08]}, "height_over_the_clean_face's_outermost_heavy_atom_ang": 1.1, "binding_energy_eV": {"r²SCAN": 530.22, "RPBE": 530.21, "PBEsol": 530.42}, "shifts": [{"from": "free Hacac's O bonded to C", "eV": {"r²SCAN": -2.44, "RPBE": -2.61, "PBEsol": -2.42}, "initial-state_part_in_r²SCAN_eV": 1.09, "final-state_part_in_r²SCAN_eV": -3.53}], "in_r²SCAN": {"bader_charge_without_and_with_the_hole_e": [-1.25, -0.82], "species'_gain_of_bader_electrons_with_the_hole": 0.61, "correction_for_the_hole's_images_already_included_eV": 0.0}}, {"line": "C 1s", "atom": "C2", "which_is": "C in C5H7O, bonded to 2 C, and to 3 Ti of the surface", "atoms_like_it_with_itself": 1, "bond_lengths_ang": {"C": [1.4, 1.51], "surface Ti": [2.13, 2.14, 2.68]}, "height_over_the_clean_face's_outermost_heavy_atom_ang": 1.7, "binding_energy_eV": {"r²SCAN": 283.57, "RPBE": 283.62, "PBEsol": 283.82}, "shifts": [{"from": "free Hacac's C bonded to O and 2 C (the mean of 2 such atoms, at 292.87 eV in r²SCAN)", "eV": {"r²SCAN": -4.74, "RPBE": -4.71, "PBEsol": -4.54}, "initial-state_part_in_r²SCAN_eV": -1.08, "final-state_part_in_r²SCAN_eV": -3.66}], "in_r²SCAN": {"bader_charge_without_and_with_the_hole_e": [-0.71, -1.42], "species'_gain_of_bader_electrons_with_the_hole": 0.85, "correction_for_the_hole's_images_already_included_eV": 0.0}}, {"line": "O 1s", "atom": "O3", "which_is": "O in C5H7O, bonded to C, and to 3 Ti of the surface", "atoms_like_it_with_itself": 1, "bond_lengths_ang": {"C": [1.53], "surface Ti": [2.01, 2.03, 2.22]}, "height_over_the_clean_face's_outermost_heavy_atom_ang": 1.3, "binding_energy_eV": {"r²SCAN": 531.63, "RPBE": 531.61, "PBEsol": 531.81}, "shifts": [{"from": "free Hacac's O bonded to C", "eV": {"RPBE": -1.21}, "initial-state_part_in_r²SCAN_eV": 2.27, "final-state_part_in_r²SCAN_eV": -3.29}], "in_r²SCAN": {"bader_charge_without_and_with_the_hole_e": [-1.18, -0.76], "species'_gain_of_bader_electrons_with_the_hole": 0.67, "correction_for_the_hole's_images_already_included_eV": 0.0}}, {"line": "C 1s", "atom": "C4", "which_is": "C in C5H7O, bonded to 2 C and O, and to 2 Ti of the surface", "atoms_like_it_with_itself": 1, "bond_lengths_ang": {"C": [1.45, 1.51], "O": [1.53], "surface Ti": [2.2, 2.41]}, "height_over_the_clean_face's_outermost_heavy_atom_ang": 1.8, "binding_energy_eV": {"r²SCAN": 285.49, "RPBE": 285.46, "PBEsol": 285.62}, "shifts": [{"from": "free Hacac's C bonded to O and 2 C (the mean of 2 such atoms, at 292.87 eV in r²SCAN)", "eV": {"r²SCAN": -2.82, "RPBE": -2.87, "PBEsol": -2.74}, "initial-state_part_in_r²SCAN_eV": 0.4, "final-state_part_in_r²SCAN_eV": -3.22}], "in_r²SCAN": {"bader_charge_without_and_with_the_hole_e": [-0.08, -0.85], "species'_gain_of_bader_electrons_with_the_hole": 0.77, "correction_for_the_hole's_images_already_included_eV": 0.0}}, {"line": "C 1s", "atom": "C5", "which_is": "C in C5H7O, bonded to H and 2 C, and to Ti of the surface", "atoms_like_it_with_itself": 1, "bond_lengths_ang": {"H": [1.09], "C": [1.4, 1.45], "surface Ti": [2.29]}, "height_over_the_clean_face's_outermost_heavy_atom_ang": 2.3, "binding_energy_eV": {"r²SCAN": 283.92, "RPBE": 283.94, "PBEsol": 284.07}, "shifts": [{"from": "free Hacac's C bonded to H and 2 C", "eV": {"r²SCAN": -1.66, "RPBE": -1.81, "PBEsol": -1.68}, "initial-state_part_in_r²SCAN_eV": 1.48, "final-state_part_in_r²SCAN_eV": -3.14}], "in_r²SCAN": {"bader_charge_without_and_with_the_hole_e": [-0.18, -1.29], "species'_gain_of_bader_electrons_with_the_hole": 0.85, "correction_for_the_hole's_images_already_included_eV": -0.01}}, {"line": "C 1s", "atom": "C6", "which_is": "C in C5H7O, bonded to 3 H and C", "atoms_like_it_with_itself": 2, "bond_lengths_ang": {"H": [1.09, 1.1, 1.1], "C": [1.51]}, "height_over_the_clean_face's_outermost_heavy_atom_ang": 2.8, "binding_energy_eV": {"r²SCAN": 284.81, "RPBE": 284.82, "PBEsol": 284.81}, "shifts": [{"from": "free Hacac's C bonded to 3 H and C (the mean of 2 such atoms, at 291.05 eV in r²SCAN, which lie from 290.88 to 291.21)", "eV": {"r²SCAN": -1.67, "RPBE": -1.83, "PBEsol": -1.74}, "initial-state_part_in_r²SCAN_eV": 0.99, "final-state_part_in_r²SCAN_eV": -2.66}], "in_r²SCAN": {"bader_charge_without_and_with_the_hole_e": [-0.04, -1.15], "species'_gain_of_bader_electrons_with_the_hole": 0.57, "range_of_the_like_atoms'_initial-state_shifts_from_this_one_eV": [0.0, 0.33], "correction_for_the_hole's_images_already_included_eV": -0.02}}, {"line": "Ti 2p3/2", "atom": "Ti7", "which_is": "surface Ti bonded to H and 9 Ti, and to 2 O and C of the species", "atoms_like_it_with_itself": 1, "bond_lengths_ang": {"H": [1.98], "Ti": "2.77 to 3.15", "species O": [1.91, 2.01], "species C": [2.68]}, "height_over_the_clean_face's_outermost_heavy_atom_ang": 0.5, "binding_energy_eV": {"r²SCAN": 454.25, "RPBE": 454.25, "PBEsol": 454.23}, "shifts": [{"from": "the substrate's own line", "eV": {"r²SCAN": 0.52, "RPBE": 0.51, "PBEsol": 0.49}, "initial-state_part_in_r²SCAN_eV": 0.76, "final-state_part_in_r²SCAN_eV": -0.24}], "in_r²SCAN": {"bader_charge_without_and_with_the_hole_e": [1.2, 0.71], "correction_for_the_hole's_images_already_included_eV": 0.0}}, {"line": "Ti 2p3/2", "atom": "Ti8", "which_is": "surface Ti bonded to H and 10 Ti", "atoms_like_it_with_itself": 1, "bond_lengths_ang": {"H": [1.88], "Ti": "2.71 to 3.80"}, "height_over_the_clean_face's_outermost_heavy_atom_ang": -0.2, "binding_energy_eV": {"r²SCAN": 453.48, "RPBE": 453.53, "PBEsol": 453.54}, "shifts": [{"from": "the substrate's own line", "eV": {"r²SCAN": -0.24, "RPBE": -0.2, "PBEsol": -0.2}, "initial-state_part_in_r²SCAN_eV": -0.13, "final-state_part_in_r²SCAN_eV": -0.11}], "in_r²SCAN": {"bader_charge_without_and_with_the_hole_e": [0.04, -0.5], "correction_for_the_hole's_images_already_included_eV": 0.0}}, {"line": "Ti 2p3/2", "atom": "Ti9", "which_is": "surface Ti bonded to H and 10 Ti, and to O and C of the species", "atoms_like_it_with_itself": 1, "bond_lengths_ang": {"H": [2.15], "Ti": "2.77 to 3.80", "species O": [2.08], "species C": [2.14]}, "height_over_the_clean_face's_outermost_heavy_atom_ang": 0.1, "binding_energy_eV": {"r²SCAN": 453.89, "RPBE": 453.92, "PBEsol": 453.93}, "shifts": [{"from": "the substrate's own line", "eV": {"r²SCAN": 0.16, "RPBE": 0.19, "PBEsol": 0.19}, "initial-state_part_in_r²SCAN_eV": 0.3, "final-state_part_in_r²SCAN_eV": -0.14}], "in_r²SCAN": {"bader_charge_without_and_with_the_hole_e": [0.77, 0.19], "correction_for_the_hole's_images_already_included_eV": 0.0}}, {"line": "Ti 2p3/2", "atom": "Ti10", "which_is": "surface Ti bonded to 9 Ti, and to 3 C of the species", "atoms_like_it_with_itself": 1, "bond_lengths_ang": {"Ti": "2.81 to 3.14", "species C": [2.13, 2.29, 2.41]}, "height_over_the_clean_face's_outermost_heavy_atom_ang": 0.2, "binding_energy_eV": {"r²SCAN": 453.71, "RPBE": 453.75, "PBEsol": 453.75}, "shifts": [{"from": "the substrate's own line", "eV": {"r²SCAN": -0.02, "RPBE": 0.01, "PBEsol": 0.01}, "initial-state_part_in_r²SCAN_eV": 0.02, "final-state_part_in_r²SCAN_eV": -0.04}], "in_r²SCAN": {"bader_charge_without_and_with_the_hole_e": [0.73, 0.08], "correction_for_the_hole's_images_already_included_eV": 0.0}}], "agreement_of_the_functionals": {"shifts_whose_sign_they_agree_on": 9, "shifts_whose_sign_they_disagree_on": 0, "other_shifts_within_0.1_eV_of_zero_in_one_or_more": 1, "their_mean_span": "0.11 eV, or 7% of the shifts' mean size"}, "clean_face's_top_atoms'_binding_energies_in_r²SCAN_eV": ["Ti bonded to 9 Ti, 0.0 Å deep: 453.67", "Ti bonded to 12 Ti, 2.2 Å deep: 453.67"], "structure": {"about": "In Å, with z along the outward normal. The atoms with lines are numbered, and the rest of the species and the slab's nearest atoms follow.", "cell_ang": [[11.71, 0.0, 0.0], [-5.855, 10.141, 0.0], [0.0, 0.0, 21.0]], "atoms": ["O1 0.00 0.00 0.00", "C2 -1.92 1.63 0.56", "O3 -3.41 -1.10 0.20", "C4 -4.04 0.22 0.66", "C5 -3.09 1.18 1.20", "C6 -5.16 -0.12 1.62", "Ti7 -1.64 -0.73 -0.68", "Ti8 -0.34 -3.22 -1.32", "Ti9 -0.47 1.76 -1.00", "Ti10 -3.38 1.87 -0.97", "C -0.85 2.20 1.46", "H 0.06 2.58 0.92", "H -0.49 1.45 2.17", "H -1.22 3.08 1.99", "H -3.33 1.57 2.19", "H -4.75 -0.59 2.52", "H -5.70 0.79 1.89", "H -5.87 -0.83 1.18", "Ti 1.23 -0.72 -1.18", "H -1.56 -2.60 -0.03", "Ti -4.70 -0.60 -1.28", "Ti -3.26 -3.00 -0.95", "Ti -0.35 -4.97 -3.40", "Ti -1.88 -2.25 -3.32", "Ti 1.20 -2.34 -3.43", "Ti -4.65 2.69 -3.37", "Ti -3.09 0.24 -3.29", "Ti -4.72 4.40 -1.20", "Ti -1.83 -5.68 -1.11", "Ti -0.31 0.13 -3.40", "Ti -6.27 2.00 -1.26", "Ti -1.82 2.73 -3.40", "Ti 1.06 2.71 -3.32", "Ti -1.83 4.36 -1.21", "Ti 2.64 -3.23 -1.19", "Ti 4.07 -0.67 -1.22", "Ti 1.10 4.47 -1.22", "Ti 2.65 1.90 -1.21", "Ti 5.49 -3.21 -1.20"]}, "run_times": ["the ground state of a slab in VASP, in PBEsol and then RPBE and then r²SCAN (79 atoms): 3,018 s on 16 vCPUs (Intel Xeon).", "a core hole of a slab in VASP, in PBEsol and then RPBE and then r²SCAN, 10 runs (79 atoms): 3,294 to 5,790 s each on 16 vCPUs (AMD EPYC, Intel Xeon)."]}